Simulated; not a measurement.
{"formula": "ZnNiSiO4", "space_group": "Cmcm", "property": "band gap and magnetic moments under pressure", "method": {"name": "r²SCAN+U (U = 2.4 eV on Ni), from cells of slightly less and more volume with the shape and atoms relaxed, at 0 K", "program": "dft", "known_error": "In our tests of r²SCAN on nine mostly stiff crystals without moments, the gap's dE/d ln V was on average 1.0 eV from the measured one and its dE/dP 7 meV per GPa, though a soft crystal's error per GPa can be many times that, and those tests say nothing of a magnet's slopes."}, "notes": ["The remaining notes are on the crystal's structure and ground state.", "In our tests on oxides of divalent Mn or Ni, the gap in r²SCAN with a U was mostly too narrow, by up to 1.8 eV.", "r²SCAN+U can choose the wrong magnetic order, or give one to a crystal that really has none."], "values": {"gap_slope_with_pressure_meV_per_GPa": 18.9, "gap_slope_with_log_volume_eV": -3.19, "least_direct_gap_slope_with_log_volume_eV": -2.48, "log_moment_slope_with_log_volume": 0.0, "hydrostatic_bulk_modulus_GPa": 169}, "structure": {"cell": {"a": 5.518, "b": 8.498, "c": 6.067}, "sites": [["Zn", "4c", 0, 0.332, 0.25], ["Ni", "4a", 0, 0, 0], ["Si", "4c", 0, 0.6486, 0.25], ["O", "8f", 0, 0.2391, 0.535], ["O", "8g", 0.2333, 0.5251, 0.25]], "relaxed_in": "r²SCAN+U (U = 2.4 eV on Ni)", "starting_structure": "a calculated one from the Alexandria database"}, "ground_state": {"method": "r²SCAN+U", "program": "dft", "energy_above_hull_meV_per_atom": 35, "band_gap_eV": 3.4, "magnetic_order": "antiferromagnetic"}, "notes_on_the_results": {"notes": ["With 2% less and more volume (steps of 0.02 in ln V), and the shape and atoms relaxed, in the same magnetic order, the pressure changes by +3.53 and −3.23 GPa, which is a bulk modulus of 169 GPa. Each 1% of volume changes a by 0.48%, b by 0.27% and c by 0.25%.", "The r²SCAN+U gap changes by +62 meV when squeezed and by −66 meV when stretched, so dE/d ln V is −3.19 eV and dE/dP is 18.9 meV per GPa.", "The least direct gap changes by +46 meV when squeezed and by −53 meV when stretched, so its dE/d ln V is −2.48 eV and its dE/dP is 14.7 meV per GPa.", "The integral of the spin density's size, which is 0.29 μB per atom, changes by −0.01% when squeezed and by 0.00% when stretched, so d ln m/d ln V is 0.00."]}, "run_times": {"this_property": ["r²SCAN+U relaxation in a fixed cell, 7 runs (28 atoms, 140 k-points, spin-polarised): from 26 s (2 steps) to 82 s (5 steps) on 16 vCPUs (AMD EPYC), summing to 5.8 min.", "r²SCAN+U single point with band energies, 3 runs (28 atoms, 140 k-points, spin-polarised): from 21 s (bands at 56 k-points) to 35 s (bands at 81 k-points) on 16 vCPUs (AMD EPYC), summing to 84 s.", "Together these used 1.9 vCPU-hours."]}}